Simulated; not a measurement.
{"formula": "BaYTe2F", "space_group": "P4/mmm", "property": "band gap under pressure", "method": {"name": "r²SCAN+rVV10, from cells of slightly less and more volume with the shape and atoms relaxed, at 0 K", "program": "dft", "known_error": "In our tests of r²SCAN on nine mostly stiff crystals without moments, the gap's dE/d ln V was on average 1.0 eV from the measured one and its dE/dP 7 meV per GPa, though a soft crystal's error per GPa can be many times that."}, "notes": ["The slopes leave out spin–orbit coupling, which can change them.", "The remaining notes are on the crystal's structure and ground state.", "Without spin–orbit coupling, a narrow gap in r²SCAN+rVV10 of a compound of Sb, Te, Hg or Tl can be too wide as well as too narrow."], "structure": {"cell": {"a": 6, "c": 4.368}, "sites": [["Ba", "1a", 0, 0, 0], ["Y", "1d", 0.5, 0.5, 0.5], ["Te", "2e", 0, 0.5, 0.5], ["F", "1c", 0.5, 0.5, 0]], "relaxed_in": "r²SCAN+rVV10", "starting_structure": "a calculated one from the Alexandria database"}, "values": {"gap_slope_with_pressure_meV_per_GPa": -30.7, "gap_slope_with_log_volume_eV": 1.56, "least_direct_gap_slope_with_log_volume_eV": 1.56, "hydrostatic_bulk_modulus_GPa": 50.8}, "ground_state": {"method": "r²SCAN+rVV10", "program": "dft", "energy_above_hull_meV_per_atom": 82, "band_gap_eV": 1.12, "band_gap_with_spin_orbit_eV": 1.1, "magnetic_order": "none"}, "notes_on_the_results": {"notes": ["With 2% less and more volume (steps of 0.02 in ln V), and the shape and atoms relaxed, the pressure changes by +1.06 and −0.97 GPa, which is a bulk modulus of 50.8 GPa. Each 1% of volume changes a by 0.35% and c by 0.31%.", "The r²SCAN+rVV10 gap changes by −32 meV when squeezed and by +30 meV when stretched, so dE/d ln V is 1.56 eV and dE/dP is −30.7 meV per GPa.", "The gap stays direct, so the least direct gap has nearly the same slope."]}, "run_times": {"this_property": ["r²SCAN+rVV10 relaxation in a fixed cell, 5 runs (5 atoms, 250 k-points, 1 step): 10 to 13 s each on 4 vCPUs (AMD EPYC), summing to 58 s.", "r²SCAN+rVV10 single point with band energies, 3 runs (5 atoms, 54 k-points, bands at 58 k-points): 10 s each on 4 vCPUs (AMD EPYC), summing to 30 s.", "Together these used 5.9 vCPU-minutes."]}}